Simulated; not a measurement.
{"formula": "InRu2O6", "space_group": "P-3m1", "property": "magnetic moments under pressure", "method": {"name": "r²SCAN, from cells of slightly less and more volume with the shape and atoms relaxed, at 0 K", "program": "dft", "known_error": "In our tests of r²SCAN on three strongly magnetic metals, the net moment's fall with pressure was within 12% of the measured one in two of them, but three times too small in YFe₂, and in 29 crystals whose d ln m/d ln V was 1 or more, another meta-GGA found no magnetic order in half, and typically differed by a factor of two in the rest."}, "notes": ["The remaining notes are on the crystal's structure and ground state.", "Without a U, r²SCAN can turn an insulating oxide or halide with moments into a metal.", "r²SCAN can give a metal moments that are too large, or that the real one lacks, and can choose the wrong order."], "caution": "The crystal's structure or ground state is in some doubt; see the notes after the results.", "structure": {"cell": {"a": 8.752, "c": 4.908}, "sites": [["In", "1a", 0, 0, 0], ["In", "2d", "1/3", "2/3", 0.4813], ["Ru", "6g", 0.3581, 0, 0], ["O", "6i", 0.127, 0.873, 0.8086], ["O", "6i", 0.2228, 0.7772, 0.2052], ["O", "6i", 0.4492, 0.5508, 0.7385]], "relaxed_in": "r²SCAN", "starting_structure": "a calculated one from the Alexandria database"}, "values": {"log_moment_slope_with_log_volume": 0.52, "hydrostatic_bulk_modulus_GPa": 128}, "ground_state": {"method": "r²SCAN", "program": "dft", "energy_above_hull_meV_per_atom": 78, "magnetic_order": "antiferromagnetic"}, "notes_on_the_results": {"notes": ["With 2% less and more volume (steps of 0.02 in ln V), and the shape and atoms relaxed, in the same magnetic order, the pressure changes by +2.67 and −2.45 GPa, which is a bulk modulus of 128 GPa. Each 1% of volume changes a by 0.16% and c by 0.68%.", "The integral of the spin density's size, which is 0.22 μB per atom, changes by −1.10% when squeezed and by +1.00% when stretched, so d ln m/d ln V is 0.52.", "The remaining notes are on the crystal's structure and ground state.", "The ground state leaves out spin–orbit coupling, which is strong on Ru, and can change or remove the moments, and with them the order and any gap."]}, "run_times": {"this_property": ["r²SCAN relaxation in a fixed cell, 5 runs (54 atoms, 144 k-points, spin-polarised): from 70 s (2 steps) to 3.1 min (5 steps) on 16 vCPUs, summing to 9.7 min."]}}